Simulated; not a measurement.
{"formula": "Ba4YNp3O12", "space_group": "C2/m", "property": "magnetic ordering temperature, exchange couplings and magnons", "method": {"name": "r²SCAN+U (U = 1 eV on Np) fit to collinear orders' energies, with a classical Monte Carlo", "program": "The DFT code and UppASD 6.0.2", "known_error": "Our tests had too few crystals with such spins to give its error."}, "notes": ["The couplings are from the energies of collinear orders, with the relaxed crystal held. 23 runs were made, in cells of up to 80 atoms. The k-meshes have 8 to 16 points.", "The Curie–Weiss temperature is much rougher than an ordering temperature, and can have the wrong sign where couplings compete.", "With a U the couplings and magnons may still be too strong. Classical spins order too low, which can hide that in the temperature.", "An element's sites are numbered as they come in the structure.", "The remaining notes are on the crystal's structure and ground state.", "The ground state's moments on neptunium are the spins alone, without the orbital moments that spin–orbit coupling brings. The real moments on neptunium, and their order, may be quite different, or they may vanish.", "With spin–orbit coupling a gap in r²SCAN+U is usually too narrow, so it needn't be nearer the real one than the gap without.", "r²SCAN+U can choose the wrong magnetic order, or give one to a crystal that really has none.", "With a U, an order of the f orbitals can distort a crystal far more than it really does."], "caution": "The crystal's structure or ground state is in some doubt; see the notes after the results.", "values": {"neel_temperature_K": null}, "structure": {"cell": {"a": 8.696, "b": 12.462, "c": 7.591, "beta": 124.82}, "sites": [["Ba", "2a", 0, 0, 0], ["Ba", "2b", 0, 0.5, 0], ["Ba", "4f", 0.25, 0.25, 0.5], ["Y", "2c", 0, 0, 0.5], ["Np", "2d", 0, 0.5, 0.5], ["Np", "4e", 0.25, 0.25, 0], ["O", "4g", 0, 0.2148, 0], ["O", "4i", 0.2289, 0, 0.434], ["O", "8j", 0.0848, 0.3775, 0.7418], ["O", "8j", 0.1611, 0.1279, 0.7496]], "relaxed_in": "r²SCAN+U (U = 1 eV on Np)", "starting_structure": "a calculated one from the Alexandria database"}, "ground_state": {"method": "r²SCAN+U", "program": "dft", "energy_above_hull_meV_per_atom": 22, "magnetic_order": "antiferromagnetic"}, "notes_on_the_results": {"notes": ["Because of the f moments of Np, none of the figures below is given as a value.", "They are fitted to E = −Σ J e·e over pairs of unit vectors, so a positive J favours parallel spins. There are 16 couplings, out to 8.8 Å, which take in those of longer bonds. Of the couplings, 4 are too small to tell from none, and taken as none. The fit has no separate term for 2 bonds within that reach, the shortest at 8.81 Å, so their couplings are either missing or taken in by others. The fit misses the energies by 0.01 meV per spin, where those energies span 4.5 meV per spin. The spins are Np2 3.0 and Np1 2.0 μB, by the orders' net moments. Spin–orbit coupling is left out, and the functional describes the f moments of Np badly, so what follows may be far from the truth.", "The chief couplings in meV, each with the first atom's number of such neighbours and how their spins lie: Np2–Np2 −1.14 (2 at 4.35 Å, opposed), +0.01 (4 at 6.23 Å, parallel), −0.01 (4 at 7.60 Å, opposed), −0.02 (2 at 8.70 Å, parallel), −0.01 (2 at 8.81 Å, parallel); Np2–Np1 +1.08 (2 at 4.41 Å, parallel), +0.13 (2 at 6.19 Å, opposed), +0.07 (2 at 6.19 Å, opposed); Np1–Np1 −0.03 (2 at 7.59 Å, opposed), −0.25 (2 at 8.70 Å, parallel).", "All of one atom's couplings add up to: Np2 +4.06, Np1 +3.07 meV. In such a sum each counts as positive where it favours this order. In the model, parallel spins lie 1.0 meV per spin above this order, with the structure held.", "In the model this order is stable against every small turn, so no spiral, canting or other order lies lower.", "In a classical Monte Carlo (UppASD) it orders at 7.8 K, against 15 K in mean field. The Curie–Weiss temperature is +3.1 K for these classical spins.", "Magnons, by UppASD's linear spin-wave theory without anisotropy: their band is 5.5 meV wide, and long waves travel at 0.47 km/s in the fastest direction and 0.20 in the slowest.", "With the same couplings, quantum spins that all had one S would have mean-field and Curie–Weiss temperatures (S + 1)/S times as large as these classical ones. But the model's moments differ in size, and if the real spins do too, no such factor holds.", "The remaining notes are on the crystal's structure and ground state.", "The crystal's relaxation began in space group Im-3m with 20 atoms in the primitive cell, and didn't keep that symmetry.", "The ground state's band edges weren't searched for again with spin–orbit coupling, so its gap with that may be too wide."]}, "run_times": {"this_property": ["r²SCAN+U single point, 23 runs (spin-polarised): from 61 s (40 atoms, 16 k-points) to 9.5 min (80 atoms, 8 k-points) on 16 vCPUs, summing to 85 min.", "UppASD, classical Heisenberg Monte Carlo temperature scan with the model's ground state and spin waves (6 spins and 56 couplings per cell, supercells of some thousands of spins): 17 s on 16 vCPUs (Intel Xeon).", "Together these used 23 vCPU-hours."]}}